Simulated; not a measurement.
{"formula": "TmPO4", "space_group": "I4_1/amd", "property": "the phonon spectrum, its stability, and the vibrational entropy and zero-point energy", "method": {"name": "harmonic phonons, starting from the crystal as relaxed in r²SCAN", "program": "dft", "settings": {"functional": "r2SCAN"}, "run_in": "r²SCAN", "as_run": ["Harmonic phonons with r²SCAN, by frozen waves at 4 distinct wavevectors, interpolated by phonopy from a superlattice that is at least 11 Å across. The LO–TO splitting is from Born charges and ε∞ found by perturbation theory with r²SCAN."], "by_quantity": ["standard entropy: r²SCAN, harmonic, at 298 K", "heat capacity: r²SCAN, harmonic, at constant volume, at 298 K", "highest phonon at Γ without LO–TO splitting: r²SCAN, harmonic"], "in_general": "Force constants come from frozen waves, after relaxing the crystal again if the functional is another, and the LO–TO splitting from Born charges. Anharmonicity is left out, so a structure that heat keeps stable can have imaginary modes. Soft modes depend strongly on the cell, and therefore on the functional. Nine in ten simple crystals' entropies lie within 6% of measured ones (76 tests; CRC Handbook; Robie and Hemingway, 1995). The DFT code gives the forces and Born charges. Our own scripts find the force constants and frequencies at the calculated wavevectors. phonopy interpolates between them, and the scripts sum over its modes.", "caveats": ["Our PAW files hold the 4f electrons of Tm in the core, as those of a trivalent ion, so its 4f moments and levels are left out unless a method treats that shell by name."]}, "notes": ["Harmonic phonons with r²SCAN, by frozen waves at 4 distinct wavevectors, interpolated by phonopy from a superlattice that is at least 11 Å across. The LO–TO splitting is from Born charges and ε∞ found by perturbation theory with r²SCAN.", "Dispersion: every mode's frequency in cm⁻¹ along three lines from Γ, in the reciprocal axes of the conventional cell, up to the wave that doubles the primitive cell. A point with * is interpolated. At ζ = 0 the modes have the field of a long wave along that line."], "structure": {"origin_choice": 2, "cell": {"a": 6.803, "c": 5.947}, "sites": [["Tm", "4a", 0, 0.75, 0.125], ["P", "4b", 0, 0.25, 0.375], ["O", "16h", 0, 0.0735, 0.2129]], "relaxed_in": "r²SCAN", "starting_structure": "a measured one from the Crystallography Open Database"}, "values": {"has_no_imaginary_phonon_by_r²SCAN": true, "lowest_optical_phonon_at_Γ_(negative_if_imaginary)_by_r²SCAN_in_cm⁻¹": 121, "highest_phonon_at_Γ_without_the_LO_shift_by_r²SCAN_in_cm⁻¹": 1069, "lowest_phonon_among_the_waves_that_double_the_cell_(negative_if_imaginary)_by_r²SCAN_in_cm⁻¹": 63, "most_imaginary_phonon_(negative_or_0_if_there_is_none)_by_r²SCAN_in_cm⁻¹": 0, "top_of_the_phonon_spectrum_by_r²SCAN_in_cm⁻¹": 1195, "mean_phonon_frequency_by_r²SCAN_in_cm⁻¹": 484, "ratio_of_the_lowest_phonon_gap's_upper_edge_to_its_lower_(1_if_there_is_no_gap)_by_r²SCAN": 1.16, "zero-point_energy_by_r²SCAN_in_meV_per_atom": 90.1, "vibrational_entropy_at_298_K_by_r²SCAN_in_J/(K·mol_of_atoms)": 16.2, "harmonic_heat_capacity_at_298_K_by_r²SCAN_in_J/(K·mol_of_atoms)": 16.4}, "notes_on_the_results": {"notes": ["Stability: no mode is imaginary at the wavevectors that were calculated, and the interpolation finds none between them, though it can miss a weak instability to a uniform strain.", "At Γ the optical modes are at 121, 135 (×2), 142, 188 (×2), 204 (×2), 243, 266, 303 (×2), 316, 327, 344 (×2), 420, 486, 513 (×2), 561, 576 (×2), 633, 659, 990, 994 (×2), 1006, 1027 (×2), 1067 and 1069 cm⁻¹. That is without the field of a longitudinal wave, with which the highest is 1195 cm⁻¹. No mode elsewhere is higher.", "On the zone's boundary, where a wave doubles the cell, the lowest mode at each point is 63 cm⁻¹ at q = (0, 0, 1), 84 cm⁻¹ at q = (1/2, 0, 1/2) and 107 cm⁻¹ at q = (1/2, 1/2, 0). The softest has 77% of its kinetic energy on Tm and 15% on O, and moves the atoms mostly perpendicular to c. Tm moves furthest. Here q is in the reciprocal axes of the conventional cell.", "Branches, with each element's share of their kinetic energy: 20 from 0 to 420 cm⁻¹ (60% O, 30% Tm, 10% P); 6 from 486 to 582 cm⁻¹ (83% O, 16% P); 2 from 633 to 682 cm⁻¹ (73% O, 27% P); 8 from 982 to 1195 cm⁻¹ (70% O, 30% P). The widest gap between them spans 300 cm⁻¹. The lowest gap runs from 420 to 486 cm⁻¹, and the frequency of its upper edge is 1.16 times that of its lower edge.", "The mean frequency is 484 cm⁻¹. By element it is 147 for Tm, 657 for P and 525 for O. At 298 K the root-mean-square displacement along one axis, averaged over all directions, is 0.058 Å for Tm, 0.057 Å for P and 0.078 Å for O.", "The zero-point energy is 90.1 meV per atom, and the vibrational free energy, with it, is 68 meV per atom at 298 K, −5 at 600 K and −154 at 1000 K. At 298 K the entropy is 16.2 and the heat capacity at constant volume 16.4 J/(K·mol of atoms), which is 66% of 3R. These leave out anharmonicity and thermal expansion.", "Along (ζ, 0, 0), ζ = 0: 0 (×3), 121, 135 (×2), 142, 188 (×2), 204, 243, 266, 274, 303 (×2), 316, 327, 344, 357, 420, 486, 513, 532, 561, 576 (×2), 633, 659, 990, 994, 1006, 1027 (×2), 1067, 1069, 1126; ζ = 1/2*: 47, 91, 125, 136, 137, 139, 172, 198, 206, 210, 229, 242, 277, 291, 306, 311, 321, 327, 355, 395, 513, 516, 533, 550, 563, 581, 646, 660, 989, 991, 996, 1022, 1036, 1065, 1086, 1120; ζ = 1: 63 (×2), 120 (×2), 148 (×2), 200 (×2), 221 (×2), 224 (×2), 288 (×2), 310 (×2), 324 (×2), 364 (×2), 511 (×2), 529 (×2), 582 (×2), 653 (×2), 985 (×2), 993 (×2), 1045 (×2), 1115 (×2).", "Along (ζ, ζ, 0), ζ = 0: as above; ζ = 1/4*: 69, 76, 90, 129, 130, 147, 152, 198, 200, 204, 235, 257, 271, 299, 305, 307, 330, 337, 351, 407, 503, 525, 541, 550, 561, 575, 642, 657, 987, 999, 1000, 1020, 1050, 1069, 1069, 1118; ζ = 1/2: 107 (×2), 125 (×2), 146 (×2), 187 (×2), 216 (×2), 227 (×2), 285 (×2), 313 (×2), 316 (×2), 376 (×2), 528 (×2), 542 (×2), 562 (×2), 652 (×2), 991 (×2), 1009 (×2), 1070 (×2), 1090 (×2).", "Along (0, 0, ζ), ζ = 0: 0 (×3), 121, 135 (×2), 142, 188 (×2), 204 (×2), 243, 303 (×2), 316, 327, 344 (×2), 376, 420, 486, 513 (×2), 561, 576 (×2), 659, 668, 990, 994 (×2), 1006, 1027 (×2), 1069, 1195; ζ = 1/2*: 81 (×2), 118 (×2), 152, 160, 173, 182 (×2), 211 (×2), 251, 293, 303 (×2), 314, 338, 353 (×2), 402, 492, 517 (×2), 527, 566 (×2), 665, 681, 996, 997, 1001 (×2), 1023 (×2), 1055, 1185; ζ = 1: 63 (×2), 120 (×2), 148 (×2), 200 (×2), 221 (×2), 224 (×2), 288 (×2), 310 (×2), 324 (×2), 364 (×2), 511 (×2), 529 (×2), 582 (×2), 653 (×2), 985 (×2), 993 (×2), 1045 (×2), 1115 (×2)."]}, "run_times": {"this_calculation": ["r²SCAN single point, 28 runs: from 5 s (12 atoms, 4×4×4 k-mesh) to 18 s (24 atoms, 32 k-points) on 4 vCPUs (AMD EPYC), summing to 6.6 min.", "r²SCAN DFPT permittivity and Born charges with their ground state (12 atoms, 4×4×4 k-mesh): 43 s on 4 vCPUs (AMD EPYC).", "phonopy, phonon spectrum and thermal properties from given force constants (12 atoms): 13 s on 4 vCPUs (Intel Xeon).", "phonopy, phonon dispersion from given force constants (12 atoms): 2 s on 4 vCPUs (Intel Xeon).", "Together these used 30 vCPU-minutes."]}}